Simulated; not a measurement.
{"formula": "Y3SiN", "space_group": "Cmcm", "property": "orbital make-up of the electronic states", "method": {"name": "r²SCAN, with Löwdin's projections of the states", "program": "our DFT code", "known_error": "In our tests on 61 crystals, our DFT code and VASP agreed within 0.05 eV on a centre and 1 point on a share nine times in ten, but another choice of orbitals often changes a share by 10 to 60% of itself, and typically moves a centre by 0.1 eV, or by 0.3 for an early metal's d and 0.7 for a metal's p."}, "notes": ["Our DFT code projects the states on free atoms' orbitals, made orthogonal by Löwdin's method, and our own script averages over energy, so counts and shares are approximate.", "A shell's centre is the mean energy of the middle 80% of its filled states, over all its element's atoms, and its marks are the means around their 10% and 90% points. Its count includes its share of the bonds, so a formally empty shell has one too.", "What a shell has below the lowest energy that is counted, as in the 2s bands of N, O and F, is left out, so its count can be short.", "Energies are from the Fermi level, and states are counted down to −12 eV. A shell may have gaps between its marks, so its centre is a mean and needn't be a level. Weight in a distant band can pull a mark far out, and the centre too.", "Densities of states are of both spins, and are converged to about 5%, except beside narrow peaks and in dips. Those at the Fermi level are averaged over about 0.1 eV, so beside a steep edge they take in its tail.", "The rest of the states lies in shells that aren't named, such as most elements' outer s, or in no orbital, as between the atoms. Most metals' empty p shells aren't projected on, so their neighbours' counts and shares take in part of that weight.", "The d shell of Y is wide enough to take in part of the neighbours' states, so its weight in the filled states and at the Fermi level can be too high."], "caution": "The crystal's structure or ground state is in some doubt; see the notes after the results.", "values": {"filled_shells": {"Y 4d": {"electrons_per_atom": 1.9, "centre_eV": -2.18, "lower_mark_eV": -5.2, "upper_mark_eV": -0.3}, "Si 3p": {"electrons_per_atom": 3.1, "centre_eV": -2.17, "lower_mark_eV": -3.6, "upper_mark_eV": -1.1}, "N 2p": {"electrons_per_atom": 4.1, "centre_eV": -3.55, "lower_mark_eV": -4.3, "upper_mark_eV": -2.5}}, "states_at_the_fermi_level_per_eV_per_atom": 0.52, "mean_states_per_eV_per_atom_in_ranges_from_the_fermi_level": {"−1.5 to 0 eV": 0.39, "−0.3 to 0 eV": 0.42, "0 to 0.3 eV": 0.59, "0 to 1.5 eV": 0.54}, "shares_at_the_fermi_level_percent": {"Y 4d": 83, "Si 3p": 9, "N 2p": 2, "the rest": 6}, "states_at_the_fermi_level_per_eV_per_atom_of_its_element": {"Y 4d": 0.72, "Si 3p": 0.23, "N 2p": 0.046}}, "structure": {"cell": {"a": 3.668, "b": 12.237, "c": 9.297}, "sites": [["Y", "4c", 0, 0.0569, 0.25], ["Y", "8f", 0, 0.3722, 0.0524], ["Si", "4c", 0, 0.7454, 0.25], ["N", "4a", 0, 0, 0]], "relaxed_in": "r²SCAN", "starting_structure": "a calculated one from the Alexandria database"}, "ground_state": {"method": "r²SCAN", "program": "our DFT code", "energy_above_hull_meV_per_atom": 81, "magnetic_order": "antiferromagnetic"}, "notes_on_the_results": {"notes": ["Within 1.5 eV of the Fermi level the density of states, per eV and atom and averaged over about 0.1 eV, is highest (0.87) at +0.80 eV. It stays above half of that from −0.08 to +1.03 eV. Within 1.5 eV of the Fermi level it is lowest (0.13) at −1.40 eV.", "The remaining notes are on the crystal's structure and ground state.", "Only some starts reach its moments, and DFT often gives such a metal moments that the real one lacks, so this one's may not be real."]}, "run_times": {"this_property": ["Our DFT code, r²SCAN single point with density of states (20 atoms, 120 k-points, 756-point k-mesh for the density of states, spin-polarised): 2.6 min on 16 vCPUs (AMD EPYC)."]}}